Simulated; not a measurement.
{"series": "abstraction by a radical, as the face changes (reaction: SiH₃(g) + H* → SiH₄(g); crystal: Ge; cover of the other sites: H; at a surface Ge atom)", "what_changes": "the face", "about": "These values are gathered from the members' own records, and the series may have further members that aren't given here. A pair of members is compared in the methods that have both. The methods disagree on it if two put it in opposite orders, each by more than any stated margin, and it's otherwise too close to tell if one is within that margin. Signs are counted likewise. A percentage is null where the mean size is within the margin. Agreement between methods doesn't show that they're right.", "quantities": [{"quantity": "the reaction energy, in eV", "methods_and_checks": ["Plane-wave PAW DFT on slabs in the DFT code, with no zero-point terms. A learned potential proposed the structures, r²SCAN+rVV10 converged them, and any other method is a single point on those. This sort of step missed our check against measurements. Against 3 measured activation energies for an H atom to take hydrogen from silicon or diamond, with zero-point terms added and the lowest of our mechanisms for each, r²SCAN+rVV10 was off by 0.15 eV on average (131% of their mean size), and too low in each. Most of that error is diamond's, as silicon has almost no barrier. RPBE has no dispersion term, so can put a state that dispersion binds, as it does a large adsorbed molecule, far too high. The methods' agreement is therefore also counted without it. A value “on a cluster” is a hybrid's on the slab, corrected to the named method on a cluster that is cut from it, and so isn't independent of that hybrid's."], "members": [{"member": "(001)-2×1", "r²SCAN+rVV10": -0.82, "CCSD(T) on a cluster": -0.86, "HSE06-D3(BJ)": -0.85, "rev-vdW-DF2": -0.94, "RPBE": -0.93, "ωB97M-V on a cluster": -0.95}, {"member": "(110)", "note": "Its own record lists a doubt.", "r²SCAN+rVV10": -0.82, "CCSD(T) on a cluster": -0.87, "HSE06-D3(BJ)": -0.84, "rev-vdW-DF2": -0.95, "RPBE": -0.94, "ωB97M-V on a cluster": -0.95}, {"member": "(111)", "note": "Its own record lists a doubt. One of its states has partly filled levels, and so no true spin state.", "r²SCAN+rVV10": -0.83, "HSE06-D3(BJ)": -0.85, "rev-vdW-DF2": -0.95, "RPBE": -0.93, "ωB97M-V on a cluster": -0.94}], "agreement": {"margin": 0.03, "all methods but CCSD(T) on a cluster and RPBE and ωB97M-V on a cluster": {"on_each_member's_sign": {"agree": 3, "disagree": 0}, "on_each_pair's_order": {"agree": 0, "disagree": 0, "too_close_to_tell": 3}}, "all methods": {"on_each_member's_sign": {"agree": 3, "disagree": 0}, "on_each_pair's_order": {"agree": 0, "disagree": 0, "too_close_to_tell": 3}}, "HSE06-D3(BJ) against r²SCAN+rVV10": {"on_each_member's_sign": {"agree": 3, "disagree": 0}, "on_each_pair's_order": {"agree": 0, "disagree": 0, "too_close_to_tell": 3}, "mean_difference": -0.0233, "mean_absolute_difference_as_percent_of_the_mean_size": 2.8, "mean_absolute_difference_in_changes_between_members_as_percent_of_their_mean_size": null}, "rev-vdW-DF2 against r²SCAN+rVV10": {"on_each_member's_sign": {"agree": 3, "disagree": 0}, "on_each_pair's_order": {"agree": 0, "disagree": 0, "too_close_to_tell": 3}, "mean_difference": -0.123, "mean_absolute_difference_as_percent_of_the_mean_size": 15.0, "mean_absolute_difference_in_changes_between_members_as_percent_of_their_mean_size": null}, "RPBE against r²SCAN+rVV10": {"on_each_member's_sign": {"agree": 3, "disagree": 0}, "on_each_pair's_order": {"agree": 0, "disagree": 0, "too_close_to_tell": 3}, "mean_difference": -0.11, "mean_absolute_difference_as_percent_of_the_mean_size": 13.4, "mean_absolute_difference_in_changes_between_members_as_percent_of_their_mean_size": null}, "ωB97M-V on a cluster against r²SCAN+rVV10": {"on_each_member's_sign": {"agree": 3, "disagree": 0}, "on_each_pair's_order": {"agree": 0, "disagree": 0, "too_close_to_tell": 3}, "mean_difference": -0.123, "mean_absolute_difference_as_percent_of_the_mean_size": 15.0, "mean_absolute_difference_in_changes_between_members_as_percent_of_their_mean_size": null}, "CCSD(T) on a cluster against r²SCAN+rVV10": {"on_each_member's_sign": {"agree": 2, "disagree": 0}, "on_each_pair's_order": {"agree": 0, "disagree": 0, "too_close_to_tell": 1}, "mean_difference": -0.045, "mean_absolute_difference_as_percent_of_the_mean_size": 5.5, "mean_absolute_difference_in_changes_between_members_as_percent_of_their_mean_size": null}}}, {"quantity": "the adsorption energy, in eV", "methods_and_checks": ["Plane-wave PAW DFT on slabs in the DFT code, with no zero-point terms. A learned potential proposed the structures, r²SCAN+rVV10 converged them, and any other method is a single point on those. This sort of step missed our check against measurements. Against 3 measured activation energies for an H atom to take hydrogen from silicon or diamond, with zero-point terms added and the lowest of our mechanisms for each, r²SCAN+rVV10 was off by 0.15 eV on average (131% of their mean size), and too low in each. Most of that error is diamond's, as silicon has almost no barrier. RPBE has no dispersion term, so can put a state that dispersion binds, as it does a large adsorbed molecule, far too high. The methods' agreement is therefore also counted without it. A value “on a cluster” is a hybrid's on the slab, corrected to the named method on a cluster that is cut from it, and so isn't independent of that hybrid's."], "members": [{"member": "(110)", "note": "Its own record lists a doubt.", "r²SCAN+rVV10": -0.16, "HSE06-D3(BJ)": -0.26, "rev-vdW-DF2": -0.25, "RPBE": 0.26}, {"member": "(111)", "note": "Its own record lists a doubt. In its adsorbed state a bond of the surface's own has already changed. One of its states has partly filled levels, and so no true spin state.", "r²SCAN+rVV10": -0.32, "HSE06-D3(BJ)": -0.35, "rev-vdW-DF2": -0.58, "RPBE": -0.07}], "agreement": {"margin": 0.03, "all methods but RPBE": {"on_each_member's_sign": {"agree": 2, "disagree": 0}, "on_each_pair's_order": {"agree": 1, "disagree": 0}}, "all methods": {"on_each_member's_sign": {"agree": 1, "disagree": 1}, "on_each_pair's_order": {"agree": 1, "disagree": 0}}, "HSE06-D3(BJ) against r²SCAN+rVV10": {"on_each_member's_sign": {"agree": 2, "disagree": 0}, "on_each_pair's_order": {"agree": 1, "disagree": 0}, "mean_difference": -0.065, "mean_absolute_difference_as_percent_of_the_mean_size": 27.1, "mean_absolute_difference_in_changes_between_members_as_percent_of_their_mean_size": 43.8}, "rev-vdW-DF2 against r²SCAN+rVV10": {"on_each_member's_sign": {"agree": 2, "disagree": 0}, "on_each_pair's_order": {"agree": 1, "disagree": 0}, "mean_difference": -0.175, "mean_absolute_difference_as_percent_of_the_mean_size": 72.9, "mean_absolute_difference_in_changes_between_members_as_percent_of_their_mean_size": 106.2}, "RPBE against r²SCAN+rVV10": {"on_each_member's_sign": {"agree": 1, "disagree": 1}, "on_each_pair's_order": {"agree": 1, "disagree": 0}, "mean_difference": 0.335, "mean_absolute_difference_as_percent_of_the_mean_size": 139.6, "mean_absolute_difference_in_changes_between_members_as_percent_of_their_mean_size": 106.3}}}]}